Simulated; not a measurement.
{"formula": "Fe3P", "space_group": "I-4", "property": "relaxed structure and ground state", "method": {"name": "MS2", "program": "VASP 6.6.1", "in_general": "The crystal is relaxed with density functional theory in VASP, a plane-wave PAW code, using MS2, a meta-GGA functional, with spin. DFT starts from a learned potential's guess (PET-MAD or PET-OMat) where that lies near the starting structure, and from the starting structure too where the guess goes far. A few collinear magnetic orders are tried wherever a moment survives, and the relaxation keeps the starting symmetry unless such an order lowers it. All this is at 0 K, for perfectly ordered crystals, without zero-point energy, spin–orbit coupling, a Hubbard U or long-range dispersion forces. VASP gives the energies, forces and stresses, and our own optimiser moves the atoms and the cell, with the stress corrected for the finite cutoff. In our tests, runs on one structure settled in states up to 0.17 eV per atom apart, and volumes were up to 8% too small.", "caveats": ["In our tests on magnetic metals, MS2's runs in VASP on one structure settled in states up to 0.17 eV per atom apart."]}, "values": {"volume_Å3_per_atom": 10.96, "density_g_per_cm3": 7.52, "formation_energy_eV_per_atom": -0.257, "band_gap_eV": 0.0, "magnetic_order": "ferromagnetic", "net_spin_moment_μB_per_formula_unit": 5.99, "largest_atomic_spin_moment_μB": 2.3}, "structure": {"cell": {"a": 8.997, "c": 4.334}, "sites": [["Fe", "8g", 0.011, 0.1405, 0.2424], ["Fe", "8g", 0.0844, 0.5993, 0.0267], ["Fe", "8g", 0.186, 0.7157, 0.497], ["P", "8g", 0.0261, 0.213, 0.7431]], "relaxed_in": "MS2", "starting_structure": "a calculated one from the Materials Project", "before_relaxation": {"space_group": "I-4", "cell": {"a": 9.099, "c": 4.389}, "sites": [["Fe", "8g", 0.0269, 0.1384, 0.2481], ["Fe", "8g", 0.0817, 0.6032, 0.0112], ["Fe", "8g", 0.1709, 0.717, 0.4893], ["P", "8g", 0.0425, 0.2062, 0.7467]]}}, "notes_on_the_results": {"notes": ["Relaxed Fe₃P: space group I-4, 16 atoms in the primitive cell, 10.96 Å³ per atom, 7.52 g/cm³", "Neighbours: Fe1 has 4 P (2 at 2.26, 1 at 2.27 and 1 at 2.36 Å) and 10 Fe at 2.46 to 2.86 Å. Fe2 has 2 P at 2.26 and 2.31 Å and 12 Fe at 2.35 to 2.92 Å. Fe3 has 3 P (1 at 2.24, 1 at 2.28 and 1 at 2.56 Å) and 10 Fe at 2.46 to 2.83 Å [1 more P at 3.25 Å]. P has 9 Fe at 2.24 to 2.56 Å.", "Formation energy: −0.257 eV per atom, from ferromagnetic bcc Fe (space group Im-3m) and black P (space group Cmce; measured enthalpies usually start from red P or else from white P, which lies higher).", "Magnetism: ferromagnetic, with a net moment of 5.99 μB per formula unit (μ₀M = 1.593 T). The moments within atomic spheres, whose radii are about 0.4 of each atom's shortest bond and so grow with it, are Fe1 1.67, Fe2 2.30, Fe3 2.10, P −0.08 μB.", "This is the lowest state found from 23 collinear starts (one more did not converge). On the structure relaxed from parallel spins, rougher runs with fewer k-points give the states these energies in meV per Fe, by the share of pairs that are opposed: parallel, 0; none of Fe1–Fe3 at 2.45 Å, all of Fe2–Fe3 at 2.46 Å and none of Fe3–Fe3 at 2.53 Å, +25; none of Fe1–Fe3 at 2.45 Å, none of Fe2–Fe3 at 2.46 Å and all of Fe3–Fe3 at 2.53 Å, +47. With each relaxed and with the full k-points, the best other state lies 13.4 meV per Fe higher. The list leaves out further states, from +67 up.", "Band gap (MS2): none, so it is a metal. The density of states at the Fermi level, averaged over about 0.1 eV, is 0.60 per eV per atom. Its spin polarisation is 10%, in favour of the minority spin."]}, "run_times": {"this_calculation": ["VASP, MS2 single point, 2 runs (16 atoms, light settings): 12 min (24 k-points, spin-polarised) and 19 min (160 k-points) on 4 vCPUs (AMD EPYC).", "VASP, MS2 single point, 25 runs (spin-polarised): from 11 min (16 atoms, 160 k-points, light settings) to 3.8 h (32 atoms, 80 k-points, light settings) on 16 vCPUs, summing to 18 h.", "The learned potential PET-OMat, finite-difference Hessian to precondition DFT's relaxation, 4 runs: from 8 s (16 atoms) to 13 s (32 atoms) on 4 vCPUs (AMD EPYC), summing to 42 s.", "VASP, MS2 relaxation, 2 runs (16 atoms, 160 k-points, spin-polarised, 7 steps): 79 min to 1.7 h each on 16 vCPUs (AMD EPYC).", "VASP, MS2 relaxation (16 atoms, 320 k-points, spin-polarised, 3 steps): 42 min on 32 vCPUs (AMD EPYC).", "VASP, MS2 single point, unfinished (32 atoms, 80 k-points, spin-polarised, light settings): 6.0 h on 16 vCPUs (AMD EPYC).", "VASP, MS2 relaxation, unfinished (32 atoms, 72 k-points, spin-polarised): 10 h on 32 vCPUs (AMD EPYC).", "VASP, MS2 single point with band energies (16 atoms, 320 k-points, bands at 101 k-points, spin-polarised): 23 min on 32 vCPUs (Intel Xeon).", "Together these used 786 vCPU-hours."]}}